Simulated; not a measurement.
{"formula": "Rh2VIn", "space_group": "P4/mmm", "property": "magnetic moments under pressure", "method": {"name": "r²SCAN, from cells of slightly less and more volume with the shape and atoms relaxed, at 0 K", "program": "dft", "known_error": "In our tests of r²SCAN on three strongly magnetic metals, the net moment's fall with pressure was within 12% of the measured one in two of them, but three times too small in YFe₂, and in 29 crystals whose d ln m/d ln V was 1 or more, another meta-GGA found no magnetic order in half, and typically differed by a factor of two in the rest."}, "notes": ["The remaining notes are on the crystal's structure and ground state.", "r²SCAN can give a metal moments that are too large, or that the real one lacks, and can choose the wrong order."], "caution": "The crystal's structure or ground state is in some doubt; see the notes after the results.", "structure": {"cell": {"a": 2.909, "c": 7.116}, "sites": [["Rh", "2g", 0, 0, 0.2244], ["V", "1c", 0.5, 0.5, 0], ["In", "1d", 0.5, 0.5, 0.5]], "relaxed_in": "r²SCAN", "starting_structure": "a calculated one from the Alexandria database"}, "values": {"log_moment_slope_with_log_volume": 1.94, "hydrostatic_bulk_modulus_GPa": 193}, "ground_state": {"method": "r²SCAN", "program": "dft", "energy_above_hull_meV_per_atom": 20, "magnetic_order": "antiferromagnetic"}, "notes_on_the_results": {"notes": ["With 2% less and more volume (steps of 0.02 in ln V), and the shape and atoms relaxed, in the same magnetic order, the pressure changes by +4.07 and −3.66 GPa, which is a bulk modulus of 193 GPa. Each 1% of volume changes a by 0.34% and c by 0.31%.", "The integral of the spin density's size, which is 0.31 μB per atom, changes by −3.69% when squeezed and by +4.08% when stretched, so d ln m/d ln V is 1.94.", "The remaining notes are on the crystal's structure and ground state.", "In its magnetic order, a distortion shifts atoms by up to 0.09 Å, which is averaged out in the structure that is given."]}, "run_times": {"this_property": ["r²SCAN relaxation in a fixed cell, 8 runs (16 atoms, 360 k-points, spin-polarised): from 34 s (1 step) to 2.1 min (4 steps) on 16 vCPUs, summing to 9.2 min."]}}